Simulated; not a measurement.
{"formula": "Rb2TlZnCl5", "space_group": "I4/mcm", "property": "Bader charges", "method": {"name": "r²SCAN+rVV10, with Bader's analysis of the density", "program": "our DFT code", "known_error": "In our tests on over 100 crystals, our DFT code's and VASP's mean charges of an element differed by 0.01 e in the median, and by about 0.3 e at most, in perchlorates, where our DFT code's match a calculation with all the electrons."}, "notes": ["Sites are numbered by element in the order of the structure's list, and are given only where an element's atoms differ by 0.05 e or more.", "A Bader charge is not an oxidation state: in a salt it's usually smaller, and in an alloy it also counts how the atoms share the space.", "Our own script averages the atoms' charges, and gives any maximum of the density on a bond between two like atoms of a non-metal or metalloid to those atoms.", "The values leave out spin–orbit coupling.", "The remaining notes are on the crystal's structure and ground state.", "Without spin–orbit coupling, the gap in r²SCAN+rVV10 of a halide of Tl or Pb is typically about 10% too narrow.", "With spin–orbit coupling a gap in r²SCAN+rVV10 is usually too narrow, so it needn't be nearer the real one than the gap without."], "structure": {"cell": {"a": 8.634, "c": 13.851}, "sites": [["Rb", "8h", 0.158, 0.658, 0], ["Tl", "4a", 0, 0, 0.25], ["Zn", "4b", 0, 0.5, 0.25], ["Cl", "4c", 0, 0, 0], ["Cl", "16l", 0.1482, 0.6482, 0.3465]], "relaxed_in": "r²SCAN+rVV10", "starting_structure": "a calculated one from the Alexandria database"}, "values": {"mean_charges_e": {"Rb": 0.86, "Tl": 0.79, "Zn": 1.16, "Cl": -0.73}, "charges_of_unlike_sites_e": {"Cl1": -0.82, "Cl2": -0.71}, "mean_basin_volumes_Å3": {"Rb": 25.9, "Tl": 33.3, "Zn": 12.1, "Cl": 32.2}}, "ground_state": {"method": "r²SCAN+rVV10", "program": "our DFT code", "energy_above_hull_meV_per_atom": 20, "magnetic_order": "none"}, "run_times": {"this_property": ["Our DFT code, r²SCAN+rVV10 single point with Bader charges (18 atoms, 75 k-points): 47 s on 4 vCPUs (Intel Xeon)."]}}